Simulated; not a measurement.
{"formula": "C14H40N6O16", "space_group": "P-1", "property": "band gap", "method": {"name": "HSE06, without phonons or spin–orbit coupling, but for the values that name the coupling", "program": "dft", "known_error": "In our tests on crystals of molecules or rare-gas atoms, HSE06's gap was 2 to 4.6 eV narrower than our G₀W₀'s and 3.8 narrower than one measured band gap, though 0.3 above one edge of absorption."}, "notes": ["Coordinates of k are in the reciprocal axes of the conventional cell."], "values": {"band_gap_eV": 5.17, "gap_type": "indirect, but nearly direct", "valence_top_at": "zone-boundary point k = (0, 0, 0.5)", "conduction_bottom_at": "Γ", "least_direct_gap_eV": 5.19, "least_direct_gap_at": "zone-boundary point k = (0, 0, 0.5)", "band_gap_with_spin_orbit_eV": 5.17}, "structure": {"cell": {"a": 8.476, "b": 9.018, "c": 9.241, "alpha": 65.24, "beta": 71.39, "gamma": 84.38}, "sites": [["C", "2i", 0.0531, 0.4287, 0.4853], ["C", "2i", 0.1792, 0.2155, 0.1085], ["C", "2i", 0.2239, 0.0186, 0.3702], ["C", "2i", 0.2432, 0.2695, 0.9207], ["C", "2i", 0.2571, 0.8079, 0.0537], ["C", "2i", 0.2984, 0.7212, 0.9321], ["C", "2i", 0.34, 0.8972, 0.4489], ["H", "2i", 0.0143, 0.3694, 0.9061], ["H", "2i", 0.0547, 0.1576, 0.1611], ["H", "2i", 0.0814, 0.0643, 0.7938], ["H", "2i", 0.104, 0.9587, 0.4017], ["H", "2i", 0.1994, 0.1759, 0.6303], ["H", "2i", 0.1606, 0.4218, 0.7188], ["H", "2i", 0.1658, 0.5074, 0.8507], ["H", "2i", 0.1741, 0.3181, 0.1435], ["H", "2i", 0.2017, 0.1152, 0.4152], ["H", "2i", 0.2121, 0.6921, 0.4861], ["H", "2i", 0.2354, 0.1684, 0.8874], ["H", "2i", 0.3014, 0.8695, 0.5823], ["H", "2i", 0.3208, 0.0063, 0.1374], ["H", "2i", 0.3723, 0.7577, 0.3081], ["H", "2i", 0.3715, 0.3169, 0.8705], ["H", "2i", 0.4069, 0.1582, 0.1534], ["H", "2i", 0.4075, 0.6585, 0.4998], ["H", "2i", 0.3837, 0.4266, 0.4031], ["H", "2i", 0.4689, 0.9457, 0.393], ["H", "2i", 0.4755, 0.6191, 0.7266], ["O", "2i", 0.0016, 0.3495, 0.4256], ["O", "2i", 0.1079, 0.8296, 0.116], ["O", "2i", 0.1803, 0.646, 0.9342], ["O", "2i", 0.1856, 0.062, 0.711], ["O", "2i", 0.1853, 0.4044, 0.5267], ["O", "2i", 0.3809, 0.8492, 0.0795], ["O", "2i", 0.4467, 0.7315, 0.8404], ["O", "2i", 0.4959, 0.5594, 0.6537], ["N", "2i", 0.14, 0.4016, 0.8422], ["N", "2i", 0.2935, 0.0965, 0.1852], ["N", "2i", 0.3342, 0.7411, 0.4318]], "relaxed_in": "r²SCAN+rVV10", "starting_structure": "a measured one from the Crystallography Open Database"}, "ground_state": {"method": "r²SCAN+rVV10", "program": "dft", "energy_above_hull_meV_per_atom": 101, "band_gap_eV": 3.87, "magnetic_order": "none"}, "notes_on_the_results": {"notes": ["Spin–orbit coupling doesn't change the gap in r²SCAN on this structure, and so is taken not to change HSE06's.", "The remaining notes are on the crystal's structure and ground state.", "Its volume ends 5% smaller than in the measured structure from which it began. The calculation leaves out thermal and zero-point expansion."]}, "run_times": {"this_property": ["HSE06 single point with band energies (76 atoms, 8 k-points, bands at 4 k-points): 32 s on 16 vCPUs (Intel Xeon).", "r²SCAN single point, 2 runs (76 atoms): 18 s (18 k-points) and 36 s (64 k-points) on 16 vCPUs (Intel Xeon).", "r²SCAN single point with band energies, 2 runs (76 atoms, 18 k-points): 18 s (bands at 15 k-points) and 22 s (bands at 96 k-points) on 16 vCPUs.", "r²SCAN+SOC single point with band energies (76 atoms, 18 k-points, with a search for the band edges over many further k-points): 3.8 min on 16 vCPUs (AMD EPYC).", "Together these used 95 vCPU-minutes.", "Of these, the runs added for a study of the band edges with spin–orbit coupling (methods run: r²SCAN, r²SCAN+SOC) used 86 vCPU-minutes.", "A calculation may also rest on runs that weren't added for it."]}}